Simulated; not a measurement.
{"formula": "YbAl3(BO3)4", "space_group": "R32", "property": "effective masses", "method": {"name": "r²SCAN without spin–orbit coupling or phonons, as the bare bands' conductivity masses, averaged over each edge's carriers at 300 K", "program": "The DFT code and BoltzTraP2 26.3.1"}, "notes": ["A carrier's mass is the harmonic mean over directions.", "The distance to the next band is the least at one k-point, among the states within 0.1 eV of the edge.", "The masses are averaged over magnetic domains.", "A density-of-states mass is that of one band with both spins which would hold as many carriers.", "Spin–orbit coupling on its heavy atoms can change the masses markedly.", "The moments are held in their order, which a real crystal may have lost at 300 K. Another order, even of nearly the same energy, can halve or double a heavy mass.", "Values are capped at 50 mₑ. A heavier mass is only rough, and the interpolation's noise can make it far too light.", "Coordinates of k are in the reciprocal axes of the conventional cell.", "The remaining notes are on the crystal's structure and ground state.", "r²SCAN binds trivalent Yb too weakly, by about 0.6 eV for each Yb atom beyond its usual error, and divalent YbCl₂ by 0.4, in our tests against measurement. It also puts Yb's filled 4f levels too high, which narrows the gap of a compound of divalent Yb or closes it.", "Beside the open 4f shell of trivalent Ce, Eu or Yb, the gap in r²SCAN usually opens at the 4f levels, and was 4 to 8 times too narrow in our tests on five oxides.", "r²SCAN can choose the wrong magnetic order, or give one to a crystal that really has none."], "caution": "Some of these results are doubtful; see the notes after them.", "structure": {"cell": {"a": 9.268, "c": 7.198}, "sites": [["Yb", "3a", 0, 0, 0], ["Al", "9d", 0.4443, 0, 0], ["B", "3b", 0, 0, 0.5], ["B", "9e", 0.5565, 0, 0.5], ["O", "9e", 0.1488, 0, 0.5], ["O", "9e", 0.4083, 0, 0.5], ["O", "18f", 0.033, 0.8168, 0.1866]], "relaxed_in": "r²SCAN", "starting_structure": "a measured one from the Crystallography Open Database"}, "values": {"electron_mass_mₑ": "over 50", "electron_masses_by_direction_mₑ": {"in the ab plane": "over 50", "along c": "over 50"}, "electron_density_of_states_mass_mₑ": 14, "effective_density_of_conduction_states_at_300_K_per_cm3": 1.4e+21, "conduction_bottom_at": "zone-boundary point k = (0.5, 0.5, 0)", "distance_to_the_next_conduction_band_of_its_spin_eV": "over 5", "distance_to_the_conduction_bottom_of_the_other_spin_eV": "over 5", "hole_mass_mₑ": 24, "hole_masses_by_direction_mₑ": {"in the ab plane": 18, "along c": "over 50"}, "hole_density_of_states_mass_mₑ": 11, "effective_density_of_valence_states_at_300_K_per_cm3": 9.3e+20, "valence_top_at": "zone-boundary point k = (0.5, 0.5, 0)", "distance_to_the_next_valence_band_of_its_spin_eV": 0.06, "distance_to_the_valence_top_of_the_other_spin_eV": 0.04}, "ground_state": {"method": "r²SCAN", "program": "dft", "energy_above_hull_meV_per_atom": 0, "magnetic_order": "ferromagnetic", "kind_of_order_is_decided_in_this_method": false}, "notes_on_the_results": {"notes": ["Electrons, whose edge lies at the zone-boundary point k = (0.5, 0.5, 0): 50 mₑ in the ab plane and 65 along c, with a harmonic mean of 54. Their density-of-states mass, that of one band with both spins which would hold as many carriers as all their valleys do, is 14.4 mₑ. At the edge's own wavevector, the next band of its spin lies 6.30 eV higher. Among the states within 0.1 eV of the edge, that vertical distance falls to about 6.00 eV. The other spin's edge lies about 6.04 eV higher.", "Holes, whose edge lies at the zone-boundary point k = (0.5, 0.5, 0): 18.1 mₑ in the ab plane and 81 along c, with a harmonic mean of 24.4. Their density-of-states mass, that of one band with both spins which would hold as many carriers as all their valleys do, is 11.1 mₑ. At the edge's own wavevector, the next band of its spin lies 0.44 eV lower. Among the states within 0.1 eV of the edge, that vertical distance falls to about 0.06 eV. The other spin's edge lies about 0.04 eV lower.", "The gap of these bands, 0.42 eV, is well under HSE06's, 3.96, so their edges may be other states than the real ones, or have other shapes.", "The remaining notes are on the crystal's structure and ground state.", "The magnetic order is undecided, since the lowest states are too close to rank with confidence.", "A distortion to a lower symmetry strains the crystal by up to 0.5% and shifts atoms by up to 0.05 Å, which is averaged out in the structure that is given."], "on_the_method": {"known_error": "We have no test on magnets or on bands as narrow as its electrons' and holes', whose masses depend strongly on the functional, and whose real carriers often hop as small polarons."}}, "run_times": {"this_property": ["r²SCAN single point with band energies, 5 runs (20 atoms, 216 k-points, spin-polarised): from 88 s (bands at 88 k-points) to 1.9 min (bands at 320 k-points) on 16 vCPUs (AMD EPYC), summing to 8.3 min.", "BoltzTraP2, band interpolation and Boltzmann transport (20 atoms, 9 bands, 312 irreducible k-points): 8 s on 4 vCPUs (AMD EPYC).", "Together these used 2.2 vCPU-hours."]}}